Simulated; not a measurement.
{"formula": "SrLaGe4", "space_group": "I-4m2", "property": "relaxed structure and formation energy", "method": {"name": "r²SCAN", "program": "dft", "known_error": "On alloys and other crystals with few anions or none in our tests, it missed measured formation enthalpies by 0.05 eV per atom and volumes by 1.5% on average. Its competing phases and elements may have used any of our builds. Put on one zero, their energies agreed within 0.13 meV per atom in nine of ten, but about one magnetic run in fifty ended in another state."}, "notes": ["A learned potential took the relaxation's first steps, and DFT finished it. No distortion of lower symmetry was looked for, except any that an order of spins or orbitals brings, so the crystal may be unstable against one.", "The hull is built from a list of measured and predicted phases of these elements, in the same method. Most of those were relaxed by a learned potential and then loosely by DFT, which in a few left the potential's cell as it was.", "The states at the Fermi level are averaged over about 0.1 eV.", "A label such as Ge1 counts that element's sites, in the structure's order.", "The formation energy is relative to fcc Sr (ferromagnetic in r²SCAN, unlike the real metal; the moments lower that metal by about 8 meV per Sr atom), double hcp La and diamond Ge.", "Our list of phases has no other structure of this formula, so none was compared."], "values": {"formation_energy_eV_per_atom": -0.646, "energy_above_hull_meV_per_atom": 22, "cohesive_energy_eV_per_atom": 4.19, "band_gap_eV": 0.0, "states_at_fermi_level_per_eV_per_atom": 0.33, "unenhanced_sommerfeld_coefficient_mJ_per_K2_per_mol_of_atoms": 0.78, "density_g_per_cm3": 5.79, "volume_Å3_per_atom": 24.73, "magnetic_order": "none", "dimensions_of_bonding": 3, "is_polar": false, "nearest_neighbours_Å": {"Ge–Ge": 2.39, "La–Ge": 3.25, "Sr–Ge": 3.27}, "neighbours": {"Sr": "12 Ge (4 at 3.27 and 8 at 3.47 Å)", "La": "12 Ge (4 at 3.25 and 8 at 3.45 Å)", "Ge1": "3 Ge (1 at 2.46 and 2 at 2.54 Å), 2 La at 3.25 Å and 4 Sr at 3.47 Å", "Ge2": "3 Ge (1 at 2.39 and 2 at 2.54 Å), 2 Sr at 3.27 Å and 4 La at 3.45 Å"}, "lowest_mixture_of_other_formulas": [{"formula": "SrGe2", "space_group": "P-3m1", "share_of_atoms": 0.5, "formation_energy_eV_per_atom": -0.572, "structure_is_from": "the Materials Project"}, {"formula": "La6Ge11", "space_group": "P2_1/c", "share_of_atoms": 0.472, "formation_energy_eV_per_atom": -0.808, "structure_is_from": "the Materials Project"}, {"formula": "Ge", "share_of_atoms": 0.028}], "energy_above_that_mixture_meV_per_atom": 22}, "structure": {"cell": {"a": 4.583, "c": 14.127}, "sites": [["Sr", "2a", 0, 0, 0], ["La", "2c", 0, 0.5, 0.25], ["Ge", "4e", 0, 0, 0.4128], ["Ge", "4f", 0, 0.5, 0.6653]], "relaxed_in": "r²SCAN", "before_relaxation": {"source": "a calculated one from the Open Quantum Materials Database", "space_group": "I-4m2", "cell": {"a": 4.573, "c": 14.383}, "sites": [["Sr", "2a", 0, 0, 0], ["La", "2c", 0, 0.5, 0.25], ["Ge", "4e", 0, 0, 0.4129], ["Ge", "4f", 0, 0.5, 0.6654]]}}, "notes_on_the_results": {"notes": ["The relaxed crystal is itself among the listed phases, one from OQMD.", "No moments survive from a start with parallel spins."]}, "run_times": {"relaxation_and_ground_state": ["The learned potential PET-MAD, first guess at the structure, which DFT may not use (6 atoms): 10 s on 4 vCPUs (Intel Xeon).", "r²SCAN single point, 4 runs (6 atoms): from 4 s (243 k-points, light settings) to 17 s (75 k-points, spin-polarised) on 4 vCPUs, summing to 40 s.", "r²SCAN relaxation (6 atoms, 256 k-points, 6 steps): 19 s on 4 vCPUs (Intel Xeon 6975P-C).", "r²SCAN single point with band energies (6 atoms, 288 k-points, bands at 153 k-points): 36 s on 4 vCPUs (Intel Xeon Platinum 8259CL).", "Together these used 7.0 vCPU-minutes."]}}